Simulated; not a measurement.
{"formula": "SrMnNb2N4", "space_group": "Cmcm", "property": "magnetic ground state among collinear orders", "method": {"name": "r²SCAN", "program": "dft", "known_error": "On metals of V to Ni other than oxides and halides in our tests, it told rightly whether a magnet has a net moment or is an antiferromagnet in 82 of 96, made strong magnets' net moments 14% too large on average, and gave moments to 13 of 22 that have no magnetic order. Its competing phases and elements may have used any of our builds. Put on one zero, their energies agreed within 0.13 meV per atom in nine of ten, but about one magnetic run in fifty ended in another state."}, "notes": ["The moments are spins alone, and a site's is that within a sphere whose radius is about 0.4 of its atom's shortest bond.", "Plain r²SCAN's moments in the antiferromagnetic metals that we tested were about right where the measured ones are large, but 1 to 2 μB too high where those are about 2 μB or less. Plain r²SCAN also gives moments, small or large, to many metals that have no magnetic order."], "caution": "Some of these results are doubtful; see the notes after them.", "values": {"magnetic_order": "antiferromagnetic", "kind_of_order_is_decided_in_this_method": true, "net_moment_μB_per_formula_unit": 0.0, "site_moments_μB": {"Mn": [2.61, -2.61], "Nb": [0.08, -0.08]}, "list_of_orders": [{"order": "the ground state's order (spins opposed in all of the Mn–Mn pairs at 3.19 Å, half at 5.72 Å and none at 6.56 Å)", "energy_meV_per_magnetic_atom": -59}, {"order": "spins opposed in all of the Mn–Mn pairs at 3.19 Å, half at 5.72 Å and all at 6.56 Å", "energy_meV_per_magnetic_atom": -50}, {"order": "spins opposed in all of the Mn–Mn pairs at 3.19 Å, half at 5.72 Å and half at 6.56 Å", "energy_meV_per_magnetic_atom": -23}, {"order": "parallel spins", "energy_meV_per_magnetic_atom": 0}]}, "structure": {"cell": {"a": 3.204, "b": 10.977, "c": 10.956}, "sites": [["Sr", "4c", 0, 0.0993, 0.25], ["Mn", "4c", 0, 0.8305, 0.25], ["Nb", "8f", 0, 0.3698, 0.0458], ["N", "4a", 0, 0, 0], ["N", "4c", 0, 0.4262, 0.25], ["N", "8f", 0, 0.2698, 0.6077]], "relaxed_in": "r²SCAN", "starting_structure": "a calculated one from the Alexandria database"}, "ground_state": {"method": "r²SCAN", "program": "dft", "energy_above_hull_meV_per_atom": 83}, "notes_on_the_results": {"notes": ["By their coarse meshes of k-points, the list's energies can be several meV off.", "Spins are opposed in all of the Mn–Mn pairs at 3.20 Å. The spins form (110) layers 1.0 to 2.0 Å apart, two up and two down.", "This is the lowest state found from 18 collinear starts. The list's distances and energies, per Mn, are from rougher runs with fewer k-points, on the structure relaxed from parallel spins. With the two compared states relaxed and with the full k-points, this state lies 109 meV per Mn below parallel spins. The list leaves out further states, from +14.2 up.", "In its magnetic order, a distortion strains the crystal by up to 0.4% and shifts atoms by up to 0.08 Å, which is averaged out in the structure that is given.", "The ground state's bands, in r²SCAN, touch or overlap only slightly, and that functional can close a real gap."]}}